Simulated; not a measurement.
{"formula": "Cd3BeS4", "space_group": "P-43m", "property": "point defect", "of": {"defect": "N on S's site"}, "method": {"name": "r²SCAN supercell at one k-point, searched from several starting structures in PBEsol, corrected for its size, and set against HSE06's band edges", "program": "VASP 6.6.1, with our DFT code for the band edges and the permittivity, and pydefect 0.10.1 for the correction", "known_error": "Twenty-four acceptors' levels were 0.26 eV from measured ones on average, and mostly too deep; formation energies were 0.5 eV off for Schottky and Frenkel pairs, nearly all in halides, and a like calculation of neutral oxygen vacancies was 0.8 eV off."}, "notes": ["The remaining notes are on the crystal's structure and ground state.", "The gap in r²SCAN is typically 20 to 30% too narrow, by our tests."], "caution": "Some of these results are doubtful; see the notes after them.", "values": {"host_band_gap_eV": 2.76, "stable_charges": [3, 2, 0, -1], "further_charges_may_be_stable": true, "transition_levels": [{"charges": "+3/+2", "above_valence_band_eV": 0.38, "below_conduction_band_eV": 2.37}, {"charges": "+2/0", "above_valence_band_eV": 0.56, "below_conduction_band_eV": 2.2}, {"charges": "0/-1", "above_valence_band_eV": 0.76, "below_conduction_band_eV": 1.99}], "formation_energy_with_fermi_level_at_valence_band_top_eV": {"+3": 1.99, "+2": 2.37, "+1": 2.96, "0": 3.49, "-1": 4.25}, "formation_energy_with_fermi_level_in_mid_gap_eV": 2.88, "growth_for_these_energies": {"favours_the_defect": "most", "chemical_potentials_from_elements_at_0_K_eV": {"N": -1.03, "S": -1.1}, "in_equilibrium_with": ["the phases into which the crystal would decompose, in its place", "N₂ gas at 1000 K and 1 bar", "solid BeS from the Materials Project", "solid Be₃N₂ from the Materials Project"]}, "unpaired_electrons": {"+3": 2, "+2": 1, "0": 1, "-1": 0}, "capture_of_a_carrier": {"charge_before": 0, "captures": "electron", "zero_phonon_line_eV": 1.99, "relaxation_energy_eV": 0.3, "mean_phonon_energy_meV": 45, "huang_rhys_factor": 6.6, "classical_barrier_to_nonradiative_capture_eV": 2.44, "emission_peak_if_radiative_eV": 1.7, "emission_width_at_300_K_eV": 0.32}}, "structure": {"cell": {"a": 5.616}, "sites": [["Cd", "3c", 0, 0.5, 0.5], ["Be", "1a", 0, 0, 0], ["S", "4e", 0.2216, 0.2216, 0.2216]], "relaxed_in": "r²SCAN", "starting_structure": "a calculated one from the Alexandria database"}, "ground_state": {"method": "r²SCAN", "program": "our DFT code", "energy_above_hull_meV_per_atom": 51, "magnetic_order": "none"}, "notes_on_the_results": {"notes": ["Charges from +3 to −1 were calculated, in a supercell of 48 atoms whose images lie 9.7 Å apart. There, at one mean-value k-point, away from Γ, VASP relaxed 19 defect structures with PBEsol, and then, with r²SCAN, the best at each charge that the defect held. A relaxation stops, often at its first step in the second functional, once it is predicted to gain under 4 meV more in the first or 8 meV in the second, and that gain is counted. One that runs out of steps may have up to 50 meV left. The size correction (after Kumagai and Oba) uses a static permittivity of 9.0.", "Aligned by the mean electrostatic potential, HSE06's valence-band top lies 0.42 eV below r²SCAN's, and its conduction-band bottom 0.16 eV above r²SCAN's, whose gap is 2.18 eV with the supercell's settings. Unless it is said below, a deep level stays put while those edges move, so its depth changes by that edge's shift.", "The level (+2/0) takes more than one electron at once, but there the charge +1 lies 0.03 eV higher, so near that a negative U isn't shown.", "At a charge of −1, it has 1 Be at 1.63 Å and 3 Cd at 2.19 Å, where S had 1 Be at 2.16 Å and 3 Cd at 2.54 Å. At a charge of 0, with one unpaired electron and 54% of the atoms' spin on one N, it has 1 Be at 1.66 Å and 3 Cd at 2.25 to 2.29 Å, where S had 1 Be at 2.16 Å and 3 Cd at 2.54 Å. At a charge of +2, with one unpaired electron and 65% of the atoms' spin on one N, it has 1 Be at 1.65 Å, 1 S at 1.67 Å and 1 Cd at 2.35 Å, where S had 1 Be at 2.16 Å and 3 Cd at 2.54 Å (of which 2 Cd are now 3.67 to 4.33 Å away), and lies 1.4 Å off the site. At a charge of +3, with two unpaired electrons and 59% of the atoms' spin on one N, it has 1 S at 1.54 Å and 1 Be at 1.63 Å, where S had 1 Be at 2.16 Å and 3 Cd at 2.54 Å (of which 3 Cd are now 4.35 to 5.26 Å away), and lies 2.7 Å off the site.", "At a charge of +1 it or the atoms near it can rearrange, but the best such structure that was found misses being stable by 0.03 eV where it comes nearest: it has 1 Be at 1.66 Å, 1 S at 1.79 Å and 2 Cd at 2.31 Å, where S had 1 Be at 2.16 Å and 3 Cd at 2.54 Å (of which 1 Cd is now 4.06 Å away), and lies 1.0 Å off the site, and one S atom has moved 0.8 Å towards the defect's site.", "These energies put the crystal 51 meV per atom above its competing phases of other formulas, so it is taken as level with them, which narrows the chemical potentials' range or fixes them.", "At a charge of 0 the defect can capture an electron from the conduction-band bottom, which frees 1.99 eV. The atoms then move, by 1.9 amu^½ Å in mass-weighted distance, and give 0.30 eV to phonons, so the emission peaks at 1.70 eV. Of that relaxation, 0.13 eV is the correction for the cell's size, mostly for the ions' polarisation beyond it. The motion and its forces are only those within the cell. By the forces that set off that motion, the phonons' mean energy is 45 meV, and so the Huang–Rhys factor is 6.6. That makes the band 0.27 eV wide at half its height in the cold, and 0.32 eV at 300 K. The two states' parabolas cross 2.4 eV up, which is the classical barrier to capture without light. Any error in HSE06's gap passes into these energies. Stiff modes rule the phonons' mean energy, so the Huang–Rhys factor is a lower bound. In our tests in GaN, this method's emission peaks were 0.15 to 0.9 eV too low.", "N₂ is taken as no richer than at 1000 K and 1 bar, and all else is at 0 K. No growth is in equilibrium with so unstable a crystal. Its own atoms' chemical potentials are on average 0.05 eV higher than those that are used, and one element's may be many times that, which would shift the formation energies, but not the levels.", "The level (+3/+2) lies inside r²SCAN's own valence band, and would leave the gap if it moved with that edge to HSE06's. Each charge's spin was chosen at a k-point that splits degenerate levels, and in PBEsol unless another came close there, so a higher one may be the true one. At a charge of +3 it has moved so far that it is really an interstitial beside a vacancy. Only the nearest neighbours are listed, so longer bonds may be left out. HSE06 often makes so wide a gap too narrow, by a few tenths of an eV or, in the widest, by over 2 eV, so levels may lie further from one edge or both than is given, and one just inside the true gap may be missed. The edges' error also passes into the formation energies of charged states, and of those with a shallow or localised carrier."]}, "run_times": {"this_property": ["Our DFT code, r²SCAN single point (8 atoms, 54 k-points): 6 s on 4 vCPUs (AMD EPYC).", "Our DFT code, HSE06 single point with band energies (8 atoms, 54 k-points, bands at 2 k-points): 23 s on 16 vCPUs (AMD EPYC).", "Our DFT code, r²SCAN single point with band energies (8 atoms, 5×5×5 k-mesh, bands at 4 k-points): 6 s on 4 vCPUs (AMD EPYC).", "Our DFT code, r²SCAN DFPT Γ-point phonons, permittivity and Born charges with their ground state (8 atoms, 5×5×5 k-mesh, further k-points of its own for the field's response): 24 s on 16 vCPUs (AMD EPYC).", "pydefect, finite-size charge corrections, 27 runs: 2 to 3 s each on 4 vCPUs, summing to 57 s.", "Its runs, timed or not, include those on the perfect crystal, and any on an element, but not those behind its hull of competing phases."]}}